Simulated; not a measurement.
{"formula": "CaAg8Zn4", "space_group": "I4/mmm", "property": "plasma frequency and Fermi velocity", "method": {"name": "r²SCAN", "program": "The DFT code and BoltzTraP2 26.3.1", "known_error": "In our tests on 28 metals, its plasma frequencies missed the measured ones by 13% in the median and were mostly too high, most of all in the magnets Fe and FeSn, at 1.7 and 2.6 times the measured."}, "notes": ["BoltzTraP2 interpolated the bands from 692 irreducible k-points. The sums over the Fermi surface are at 300 K, without spin–orbit coupling. The plasma frequency is Drude's, unscreened. All electrons are taken to have one mean free path λ, which isn't calculated. Correlations that make electrons heavier are left out."], "values": {"plasma_frequency_eV": 6.51, "rms_fermi_velocity_1e5_m_per_s": 9.44, "resistivity_times_mean_free_path_1e-16_ohm_m2": 11.4, "lowest_plasma_frequency_eV": 6.35, "highest_plasma_frequency_eV": 6.8, "resistivity_times_mean_free_path_along_best_axis_1e-16_ohm_m2": 10.1, "resistivity_times_mean_free_path_along_worst_axis_1e-16_ohm_m2": 12.2}, "structure": {"cell": {"a": 9.328, "c": 5.196}, "sites": [["Ca", "2a", 0, 0, 0], ["Ag", "8i", 0.3487, 0, 0], ["Ag", "8j", 0.2818, 0.5, 0], ["Zn", "8f", 0.25, 0.25, 0.25]], "relaxed_in": "r²SCAN", "starting_structure": "a calculated one from the Open Quantum Materials Database"}, "ground_state": {"method": "r²SCAN", "program": "dft", "energy_above_hull_meV_per_atom": 0, "magnetic_order": "none"}, "notes_on_the_results": {"notes": ["The plasma frequency is 6.35 eV in the ab plane and 6.80 along c, with a root mean square of 6.51. On their own k-mesh, these sums have 0.32 states per eV and atom at the Fermi level.", "The resistivity times λ is 12.2 × 10⁻¹⁶ Ω m² in the ab plane and 10.1 along c, with a harmonic mean of 11.4."]}, "run_times": {"this_property": ["r²SCAN single point with band energies (13 atoms, 180 k-points, bands at 42 k-points): 21 s on 4 vCPUs (AMD EPYC).", "r²SCAN single point with band energies, 6 runs (13 atoms, 180 k-points): from 14 s (bands at 110 k-points) to 35 s (bands at 320 k-points) on 16 vCPUs (AMD EPYC), summing to 2.8 min.", "BoltzTraP2, band interpolation and Boltzmann transport, 4 runs (13 atoms, 6 bands): from 10 s (42 irreducible k-points) to 17 s (692 irreducible k-points) on 4 vCPUs (AMD EPYC), summing to 54 s.", "Together these used 50 vCPU-minutes."]}}